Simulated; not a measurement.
{"material": "amorphous Si₂Ta₂O₉ on Si₃Ge", "family": "amorphous insulators on silicon, germanium and other cubic channels", "design": {"channel": "Si3Ge", "host": "Ta", "guest": "Si", "share": 0.5, "nitrogen": 0}, "what": "one periodic stack of amorphous Si₂Ta₂O₉ and Si₃Ge(001), with two interfaces", "formula": "Ta18Ge24O97Si82", "method": "A stack is periodic, with two abrupt interfaces on Si₃Ge(001), and has no native oxide, interlayer, hydrogen or fixed charge. The insulator has just enough extra anions to take the electrons of the faces' cut bonds. The channel is an unstrained, ordered cell of eight atoms, and not a random alloy. The insulator was melted and quenched between the faces by the learned potential PET-MAD, with every mass set to 25 u, under restraints that keep the channel whole, its back bonds free of anions, the anions apart and the film unpolarised. Then r²SCAN relaxed it for up to about eight steps at one k-point, with the channel's inner planes held, and lined up the two sides by the potentials at their atoms. The insulator's edges are medians over 6 cells of the glass alone, which PET-MAD quenched and r²SCAN relaxed. They are from PBE0 with 1/ε∞ of exact exchange, in one snapshot of PET-MAD's zero-point and 300 K vibrations. The channel's edges are HSE06's at r²SCAN's lattice, with the valence edge raised as spin–orbit coupling raises r²SCAN's. The code is our DFT code, but for the channel's lattice and spin–orbit shift and the glass's ε∞, which are VASP's.", "check_against_measurements": {"summary": "This method failed its check, against internal photoemission from one group on 12 channels and photoemission from seven groups on silicon. Between channels, a change in the insulator's conduction edge over the channel's valence edge was 0.68 eV off (root mean square), where 0.5 was allowed and predicting no change gives 0.70. A change of insulator was 0.69 eV off for electrons, against 0.64, and 0.87 for holes, against 0.92. Without silica, both were about twice as far off as predicting no change. Against internal photoemission, the conduction edges of insulators other than silica lay 0.5 eV too low on silicon, on average, and 0.5 eV too high on germanium. Barriers for holes were 0.7 eV too high on average, and Al₂O₃'s and HfO₂'s on silicon 0.9 to 2.3 eV too high. Nine of the alloy channels weren't compared, SiGe among them. The channel's gap, which the barrier for electrons subtracts, is unchecked, as are the density, the permittivity and the bonds.", "properties": {}}, "caveats": ["The potential feels no long-range field, and it sets where the ions near the interface end up, and so the interface's dipole. Melting eight pairs again in r²SCAN moved their mean barriers by up to 0.7 eV, and the standard errors leave that out.", "A stack has a gap if r²SCAN gives it over 0.3 eV at its one k-point. The others are averaged in, and the mean is unsound if they are the majority.", "By our own rule, a cell is partly crystallised if its cations' strongest Bragg peak is over half a perfect crystal's. Glassy ones have 0.15 to 0.4 of it, and some lie between.", "The hybrid's gaps of these glasses can miss those of real films by about 2 eV either way. Silica's is 9.9 eV against a measured 8.9 (Afanas'ev and Stesmans, 2000)."], "against_photoemission": "This very pair wasn't compared. In the check's Si₀.₆Hf₀.₄O₂ on Si, the insulator's conduction edge over the channel's valence edge is 0.28 eV above one group's measured value, and the barrier for holes is 1.22 eV above one group's measured value. In the check's SiO₂ on Si, the insulator's conduction edge over the channel's valence edge is 0.11 eV below the median of 3 series of measurements (whose values span 0.2 eV), and the barrier for holes is 1.13 eV above the median of 5 series of measurements (whose values span 0.5 eV). In the check's Ta₂O₅ on Si, the barrier for holes is 0.53 eV above one group's measured value. This design may miss by another amount.", "this_stack": {"electron_barrier_ev": 2.126, "hole_barrier_ev": 3.717, "r2scan_gap_at_one_k_point_ev": 1.083}, "mean_of_all_stacks": {"electron_barrier_ev": 1.018, "hole_barrier_ev": 4.824, "percent_with_a_gap": 60.0}, "partly_crystallised": false, "strongest_bragg_peak_of_the_cations": 0.227, "mean_atom_of_the_channel_faces": {"bonds_to_insulator_anions": 2.0, "bonds_to_insulator_cations": 0.0, "bonds_along_the_face": 0.0, "share_with_under_four_bonds": 0.0}, "largest_force_left_ev_angstrom": 0.059, "quench_ps": 13.8, "structure_from_learned_potential": {"lattice_angstrom": [[10.99, 0.0, 0.0], [0.0, 10.99, 0.0], [0.0, 0.0, 32.495]], "sites_fractional": [["Si", 0.0185, 0.0171, 0.4224], ["Si", 0.231, 0.2149, 0.4297], ["Si", 0.973, 0.47, 0.4238], ["Si", 0.2681, 0.7656, 0.4234], ["Si", 0.4734, 0.9643, 0.425], ["Si", 0.7857, 0.2565, 0.4207], ["Si", 0.5357, 0.53, 0.4279], ["Si", 0.7214, 0.7474, 0.4193], ["Ge", 0.1267, 0.3657, 0.3855], ["Si", 0.3769, 0.1216, 0.3856], ["Ge", 0.1236, 0.8694, 0.3819], ["Si", 0.3814, 0.6226, 0.3844], ["Ge", 0.6274, 0.3711, 0.3859], ["Si", 0.8867, 0.1237, 0.377], ["Ge", 0.607, 0.8702, 0.3758], ["Si", 0.8729, 0.6271, 0.3842], ["Si", 0.0058, 0.2517, 0.337], ["Ge", 0.2514, 0.0012, 0.3393], ["Si", 0.9971, 0.7463, 0.3396], ["Ge", 0.2508, 0.4982, 0.3414], ["Si", 0.499, 0.2482, 0.3416], ["Ge", 0.7484, 0.9996, 0.3382], ["Si", 0.49, 0.7411, 0.3359], ["Ge", 0.75, 0.5002, 0.3396], ["Si", 0.1236, 0.1264, 0.2959], ["Si", 0.3764, 0.3736, 0.2959], ["Si", 0.1236, 0.6264, 0.2959], ["Si", 0.3764, 0.8736, 0.2959], ["Si", 0.6236, 0.1264, 0.2959], ["Si", 0.8764, 0.3736, 0.2959], ["Si", 0.6236, 0.6264, 0.2959], ["Si", 0.8764, 0.8736, 0.2959], ["Si", 0.9986, 0.0014, 0.2546], ["Si", 0.2514, 0.2486, 0.2546], ["Si", 0.9986, 0.5014, 0.2546], ["Si", 0.2514, 0.7486, 0.2546], ["Si", 0.4986, 0.0014, 0.2546], ["Si", 0.7514, 0.2486, 0.2546], ["Si", 0.4986, 0.5014, 0.2546], ["Si", 0.7514, 0.7486, 0.2546], ["Ge", 0.1236, 0.3736, 0.2123], ["Si", 0.3764, 0.1264, 0.2123], ["Ge", 0.1236, 0.8736, 0.2123], ["Si", 0.3764, 0.6264, 0.2123], ["Ge", 0.6236, 0.3736, 0.2123], ["Si", 0.8764, 0.1264, 0.2123], ["Ge", 0.6236, 0.8736, 0.2123], ["Si", 0.8764, 0.6264, 0.2123], ["Si", 0.9986, 0.2486, 0.1691], ["Ge", 0.2514, 0.0014, 0.1691], ["Si", 0.9986, 0.7486, 0.1691], ["Ge", 0.2514, 0.5014, 0.1691], ["Si", 0.4986, 0.2486, 0.1691], ["Ge", 0.7514, 0.0014, 0.1691], ["Si", 0.4986, 0.7486, 0.1691], ["Ge", 0.7514, 0.5014, 0.1691], ["Si", 0.1236, 0.1264, 0.1268], ["Si", 0.3764, 0.3736, 0.1268], ["Si", 0.1236, 0.6264, 0.1268], ["Si", 0.3764, 0.8736, 0.1268], ["Si", 0.6236, 0.1264, 0.1268], ["Si", 0.8764, 0.3736, 0.1268], ["Si", 0.6236, 0.6264, 0.1268], ["Si", 0.8764, 0.8736, 0.1268], ["Si", 0.0006, 0.0025, 0.0857], ["Si", 0.2477, 0.2511, 0.0841], ["Si", 0.9952, 0.5067, 0.0853], ["Si", 0.2499, 0.75, 0.0866], ["Si", 0.4994, 0.0033, 0.0867], ["Si", 0.7434, 0.2553, 0.0873], ["Si", 0.5021, 0.5009, 0.0852], ["Si", 0.7475, 0.7503, 0.0856], ["Ge", 0.1224, 0.3849, 0.0429], ["Si", 0.3786, 0.1253, 0.0441], ["Ge", 0.1202, 0.8684, 0.0439], ["Si", 0.3906, 0.6427, 0.0467], ["Ge", 0.6154, 0.367, 0.0409], ["Si", 0.8776, 0.1398, 0.0493], ["Ge", 0.6281, 0.8817, 0.0447], ["Si", 0.864, 0.6253, 0.0428], ["Si", 0.9688, 0.2806, 0.0061], ["Ge", 0.2774, 0.9712, 0.004], ["Si", 0.99, 0.746, 0.0026], ["Ge", 0.2795, 0.5035, 0.007], ["Si", 0.5202, 0.2145, 0.9989], ["Ge", 0.7523, 0.0244, 0.0042], ["Si", 0.4951, 0.7771, 0.0013], ["Ge", 0.7536, 0.4818, 0.9971], ["Ta", 0.7146, 0.0092, 0.4846], ["Si", 0.0207, 0.0404, 0.8691], ["O", 0.5202, 0.4415, 0.6016], ["O", 0.8709, 0.9161, 0.6477], ["O", 0.3862, 0.3922, 0.989], ["O", 0.297, 0.0918, 0.5437], ["O", 0.195, 0.3158, 0.548], ["O", 0.1384, 0.004, 0.841], ["O", 0.0396, 0.5209, 0.4654], ["O", 0.7456, 0.8166, 0.9141], ["O", 0.2738, 0.8159, 0.7352], ["O", 0.7553, 0.2592, 0.7451], ["O", 0.5325, 0.8528, 0.8123], ["O", 0.9056, 0.3532, 0.6609], ["O", 0.5307, 0.6395, 0.764], ["O", 0.1986, 0.3879, 0.7433], ["O", 0.4716, 0.2246, 0.9511], ["O", 0.7474, 0.8617, 0.4498], ["Ta", 0.66, 0.668, 0.9157], ["O", 0.2778, 0.2379, 0.4761], ["Ta", 0.1282, 0.7615, 0.5772], ["O", 0.5829, 0.0884, 0.7865], ["Si", 0.311, 0.0141, 0.5857], ["O", 0.0771, 0.1349, 0.9017], ["Si", 0.3566, 0.9142, 0.711], ["O", 0.3451, 0.5077, 0.5425], ["O", 0.4302, 0.2846, 0.5352], ["O", 0.2416, 0.0834, 0.6229], ["O", 0.2121, 0.029, 0.9581], ["O", 0.2847, 0.0398, 0.7027], ["Si", 0.9527, 0.7955, 0.6636], ["O", 0.4494, 0.9788, 0.5996], ["Si", 0.4892, 0.972, 0.7864], ["O", 0.3913, 0.8555, 0.6671], ["O", 0.3397, 0.577, 0.7163], ["Ta", 0.6074, 0.6132, 0.6047], ["Si", 0.0781, 0.6499, 0.4851], ["O", 0.122, 0.612, 0.7672], ["O", 0.0283, 0.4616, 0.5874], ["Ta", 0.0772, 0.4352, 0.7804], ["O", 0.6339, 0.639, 0.4386], ["O", 0.8762, 0.3757, 0.9838], ["O", 0.7111, 0.5161, 0.7245], ["Ta", 0.3441, 0.8147, 0.8911], ["O", 0.9122, 0.34, 0.8767], ["O", 0.7265, 0.7411, 0.6044], ["O", 0.4881, 0.7397, 0.6062], ["Si", 0.1419, 0.1517, 0.9449], ["O", 0.8258, 0.6065, 0.8943], ["O", 0.1947, 0.4168, 0.8265], ["Ta", 0.1832, 0.6748, 0.7202], ["O", 0.3809, 0.3975, 0.9018], ["O", 0.5428, 0.3782, 0.7535], ["O", 0.0428, 0.8674, 0.538], ["O", 0.017, 0.7559, 0.62], ["Ta", 0.6191, 0.2567, 0.7863], ["O", 0.2238, 0.6381, 0.6], ["Si", 0.9428, 0.8711, 0.5023], ["O", 0.2017, 0.7597, 0.9185], ["O", 0.6217, 0.8931, 0.6524], ["Ta", 0.3508, 0.3698, 0.8451], ["O", 0.5491, 0.9976, 0.4672], ["Ta", 0.9455, 0.508, 0.8751], ["O", 0.9905, 0.2943, 0.802], ["Si", 0.8906, 0.2534, 0.8353], ["O", 0.9486, 0.4366, 0.739], ["O", 0.6541, 0.3491, 0.5318], ["O", 0.592, 0.7141, 0.9712], ["Ta", 0.8081, 0.3849, 0.7114], ["O", 0.3426, 0.9826, 0.8816], ["O", 0.6838, 0.1052, 0.5318], ["Ta", 0.5358, 0.3072, 0.639], ["O", 0.3866, 0.8639, 0.9809], ["O", 0.7641, 0.5055, 0.6068], ["O", 0.8241, 0.7256, 0.6756], ["O", 0.6186, 0.6348, 0.8576], ["Si", 0.3653, 0.3249, 0.9446], ["O", 0.5883, 0.5905, 0.5472], ["Si", 0.2911, 0.1392, 0.6659], ["O", 0.6288, 0.1201, 0.9934], ["O", 0.4887, 0.7483, 0.9063], ["O", 0.9609, 0.977, 0.4668], ["O", 0.957, 0.9268, 0.8935], ["O", 0.9125, 0.1106, 0.8454], ["O", 0.3365, 0.7452, 0.8403], ["O", 0.1385, 0.5492, 0.6806], ["O", 0.8135, 0.9104, 0.5218], ["Si", 0.1575, 0.6316, 0.9381], ["O", 0.1229, 0.115, 0.435], ["Si", 0.2788, 0.0585, 0.8428], ["O", 0.4951, 0.2926, 0.8257], ["O", 0.366, 0.8687, 0.4396], ["Si", 0.6943, 0.2302, 0.5575], ["O", 0.2664, 0.4135, 0.6252], ["O", 0.0746, 0.6472, 0.9789], ["O", 0.7482, 0.2777, 0.8249], ["Si", 0.7503, 0.8248, 0.6447], ["O", 0.6671, 0.3337, 0.6716], ["O", 0.9606, 0.7391, 0.4794], ["Ta", 0.5315, 0.5254, 0.7174], ["O", 0.5724, 0.5943, 0.6658], ["O", 0.0555, 0.7823, 0.6982], ["O", 0.2302, 0.2683, 0.9446], ["Si", 0.4892, 0.8682, 0.6302], ["Si", 0.8597, 0.8984, 0.9299], ["O", 0.7577, 0.1521, 0.4558], ["O", 0.4323, 0.1783, 0.6574], ["Ta", 0.4969, 0.6757, 0.8189], ["Ta", 0.2077, 0.4745, 0.5767], ["O", 0.493, 0.4747, 0.4719], ["O", 0.1112, 0.6314, 0.5333], ["O", 0.6148, 0.2116, 0.5989], ["O", 0.925, 0.823, 0.9668], ["O", 0.4155, 0.5241, 0.8273], ["O", 0.2132, 0.2546, 0.6802], ["O", 0.834, 0.2603, 0.5738], ["O", 0.69, 0.5229, 0.9484], ["O", 0.245, 0.8825, 0.5814], ["O", 0.8745, 0.3651, 0.4389], ["O", 0.2863, 0.2015, 0.8514], ["Ta", 0.2567, 0.4233, 0.687], ["Ta", 0.885, 0.3944, 0.6061], ["O", 0.0869, 0.5513, 0.9045], ["O", 0.8083, 0.018, 0.9525], ["O", 0.4342, 0.4021, 0.6838], ["O", 0.9679, 0.5377, 0.8214], ["O", 0.0335, 0.1821, 0.9766], ["O", 0.4761, 0.9373, 0.7385], ["Ta", 0.504, 0.4455, 0.5296], ["Si", 0.2966, 0.2315, 0.5261], ["O", 0.2733, 0.5607, 0.9552], ["O", 0.357, 0.0191, 0.803], ["O", 0.1989, 0.7057, 0.463]]}, "structure_after_r2scan": {"lattice_angstrom": [[10.99, 0.0, 0.0], [0.0, 10.99, 0.0], [0.0, 0.0, 32.495]], "sites_fractional": [["Si", 0.0181, 0.0174, 0.4204], ["Si", 0.2294, 0.2144, 0.4262], ["Si", 0.9718, 0.4678, 0.4222], ["Si", 0.2678, 0.7633, 0.4213], ["Si", 0.4725, 0.9619, 0.423], ["Si", 0.7846, 0.2551, 0.4183], ["Si", 0.5353, 0.5287, 0.4257], ["Si", 0.7216, 0.7444, 0.417], ["Ge", 0.1257, 0.3659, 0.3841], ["Si", 0.3779, 0.1211, 0.3846], ["Ge", 0.1219, 0.8677, 0.3811], ["Si", 0.3815, 0.6212, 0.3833], ["Ge", 0.6258, 0.3695, 0.385], ["Si", 0.8859, 0.1227, 0.3757], ["Ge", 0.6075, 0.8688, 0.3746], ["Si", 0.8738, 0.6258, 0.3836], ["Si", 0.0052, 0.2509, 0.3361], ["Ge", 0.251, 0.0005, 0.3389], ["Si", 0.9962, 0.7448, 0.3386], ["Ge", 0.2507, 0.4983, 0.3403], ["Si", 0.4985, 0.2476, 0.3404], ["Ge", 0.748, 0.9992, 0.3373], ["Si", 0.4891, 0.7403, 0.3349], ["Ge", 0.75, 0.4996, 0.3391], ["Si", 0.1236, 0.1264, 0.2959], ["Si", 0.3764, 0.3736, 0.2959], ["Si", 0.1236, 0.6264, 0.2959], ["Si", 0.3764, 0.8736, 0.2959], ["Si", 0.6236, 0.1264, 0.2959], ["Si", 0.8764, 0.3736, 0.2959], ["Si", 0.6236, 0.6264, 0.2959], ["Si", 0.8764, 0.8736, 0.2959], ["Si", 0.9986, 0.0014, 0.2546], ["Si", 0.2514, 0.2486, 0.2546], ["Si", 0.9986, 0.5014, 0.2546], ["Si", 0.2514, 0.7486, 0.2546], ["Si", 0.4986, 0.0014, 0.2546], ["Si", 0.7514, 0.2486, 0.2546], ["Si", 0.4986, 0.5014, 0.2546], ["Si", 0.7514, 0.7486, 0.2546], ["Ge", 0.1236, 0.3736, 0.2123], ["Si", 0.3764, 0.1264, 0.2123], ["Ge", 0.1236, 0.8736, 0.2123], ["Si", 0.3764, 0.6264, 0.2123], ["Ge", 0.6236, 0.3736, 0.2123], ["Si", 0.8764, 0.1264, 0.2123], ["Ge", 0.6236, 0.8736, 0.2123], ["Si", 0.8764, 0.6264, 0.2123], ["Si", 0.9986, 0.2486, 0.1691], ["Ge", 0.2514, 0.0014, 0.1691], ["Si", 0.9986, 0.7486, 0.1691], ["Ge", 0.2514, 0.5014, 0.1691], ["Si", 0.4986, 0.2486, 0.1691], ["Ge", 0.7514, 0.0014, 0.1691], ["Si", 0.4986, 0.7486, 0.1691], ["Ge", 0.7514, 0.5014, 0.1691], ["Si", 0.1236, 0.1264, 0.1268], ["Si", 0.3764, 0.3736, 0.1268], ["Si", 0.1236, 0.6264, 0.1268], ["Si", 0.3764, 0.8736, 0.1268], ["Si", 0.6236, 0.1264, 0.1268], ["Si", 0.8764, 0.3736, 0.1268], ["Si", 0.6236, 0.6264, 0.1268], ["Si", 0.8764, 0.8736, 0.1268], ["Si", 0.9996, 0.0047, 0.0863], ["Si", 0.2504, 0.2491, 0.0839], ["Si", 0.9987, 0.5047, 0.0853], ["Si", 0.2473, 0.7517, 0.0868], ["Si", 0.5029, 0.9996, 0.0851], ["Si", 0.7418, 0.2582, 0.0866], ["Si", 0.5004, 0.5016, 0.0837], ["Si", 0.7473, 0.75, 0.0851], ["Ge", 0.1248, 0.3815, 0.0423], ["Si", 0.3838, 0.1264, 0.0425], ["Ge", 0.1214, 0.8754, 0.0439], ["Si", 0.3804, 0.6404, 0.0453], ["Ge", 0.6179, 0.3729, 0.0376], ["Si", 0.8776, 0.1416, 0.0496], ["Ge", 0.6282, 0.8747, 0.0404], ["Si", 0.8707, 0.6284, 0.0433], ["Si", 0.9716, 0.2787, 0.0055], ["Ge", 0.2783, 0.9741, 0.003], ["Si", 0.9985, 0.7485, 0.0032], ["Ge", 0.2734, 0.5007, 0.0036], ["Si", 0.5253, 0.2149, 0.9967], ["Ge", 0.7536, 0.028, 0.0049], ["Si", 0.4848, 0.7679, 0.999], ["Ge", 0.7671, 0.4892, 0.9966], ["Ta", 0.7139, 0.0067, 0.4823], ["Si", 0.0135, 0.0486, 0.8673], ["O", 0.5145, 0.4422, 0.5979], ["O", 0.8707, 0.921, 0.6413], ["O", 0.3889, 0.397, 0.9861], ["O", 0.2869, 0.0913, 0.5379], ["O", 0.1889, 0.3174, 0.5438], ["O", 0.1234, 0.0132, 0.8355], ["O", 0.0384, 0.5178, 0.4638], ["O", 0.749, 0.8205, 0.9204], ["O", 0.2733, 0.8177, 0.7297], ["O", 0.7475, 0.2624, 0.7417], ["O", 0.5187, 0.8531, 0.8049], ["O", 0.9015, 0.3567, 0.6588], ["O", 0.52, 0.6384, 0.7609], ["O", 0.1876, 0.3933, 0.7399], ["O", 0.4765, 0.2291, 0.9489], ["O", 0.7486, 0.8595, 0.4473], ["Ta", 0.6543, 0.6815, 0.9142], ["O", 0.2772, 0.2442, 0.4721], ["Ta", 0.1246, 0.7623, 0.5751], ["O", 0.5712, 0.0921, 0.784], ["Si", 0.3035, 0.019, 0.5809], ["O", 0.0803, 0.1365, 0.8998], ["Si", 0.3507, 0.9189, 0.7051], ["O", 0.3395, 0.5063, 0.5386], ["O", 0.4247, 0.2831, 0.5334], ["O", 0.2373, 0.0961, 0.617], ["O", 0.2129, 0.0266, 0.9561], ["O", 0.2702, 0.0387, 0.6962], ["Si", 0.9479, 0.8011, 0.66], ["O", 0.4435, 0.9843, 0.5932], ["Si", 0.4772, 0.9759, 0.7813], ["O", 0.3908, 0.8627, 0.6615], ["O", 0.3309, 0.5792, 0.7119], ["Ta", 0.604, 0.616, 0.6018], ["Si", 0.0767, 0.6481, 0.4826], ["O", 0.1182, 0.6182, 0.764], ["O", 0.0214, 0.461, 0.5834], ["Ta", 0.0701, 0.4428, 0.7785], ["O", 0.6342, 0.6365, 0.4367], ["O", 0.882, 0.3758, 0.9828], ["O", 0.7039, 0.5194, 0.7202], ["Ta", 0.352, 0.8381, 0.8972], ["O", 0.8962, 0.3602, 0.8739], ["O", 0.7253, 0.7424, 0.6007], ["O", 0.4878, 0.7462, 0.6008], ["Si", 0.1443, 0.1514, 0.9434], ["O", 0.7988, 0.6288, 0.8787], ["O", 0.1832, 0.4227, 0.8247], ["Ta", 0.1763, 0.6791, 0.7162], ["O", 0.3819, 0.3936, 0.8979], ["O", 0.5348, 0.3783, 0.7484], ["O", 0.0422, 0.865, 0.5346], ["O", 0.0117, 0.7521, 0.6174], ["Ta", 0.6115, 0.2592, 0.7829], ["O", 0.2234, 0.6395, 0.5961], ["Si", 0.9408, 0.8691, 0.4993], ["O", 0.215, 0.7601, 0.9225], ["O", 0.6206, 0.9046, 0.6449], ["Ta", 0.3415, 0.3727, 0.8418], ["O", 0.5484, 0.994, 0.4654], ["Ta", 0.9279, 0.5292, 0.8713], ["O", 0.9795, 0.3032, 0.8001], ["Si", 0.881, 0.2662, 0.8344], ["O", 0.9391, 0.4448, 0.7371], ["O", 0.6495, 0.346, 0.529], ["O", 0.5547, 0.683, 0.9662], ["Ta", 0.8029, 0.3883, 0.7086], ["O", 0.3274, 0.9964, 0.8779], ["O", 0.6851, 0.1024, 0.5298], ["Ta", 0.5293, 0.3091, 0.636], ["O", 0.3846, 0.865, 0.9777], ["O", 0.7586, 0.5073, 0.6036], ["O", 0.8172, 0.7369, 0.6726], ["O", 0.5827, 0.6374, 0.8601], ["Si", 0.368, 0.3274, 0.9423], ["O", 0.5846, 0.59, 0.5443], ["Si", 0.2835, 0.1438, 0.6616], ["O", 0.6329, 0.12, 0.9886], ["O", 0.5129, 0.8094, 0.9055], ["O", 0.9579, 0.978, 0.4648], ["O", 0.9517, 0.9328, 0.8911], ["O", 0.904, 0.1251, 0.8468], ["O", 0.3415, 0.7523, 0.8485], ["O", 0.1306, 0.555, 0.6766], ["O", 0.8116, 0.9056, 0.5193], ["Si", 0.153, 0.6352, 0.9379], ["O", 0.1234, 0.1134, 0.4334], ["Si", 0.2651, 0.0624, 0.8372], ["O", 0.4874, 0.3028, 0.8213], ["O", 0.3645, 0.8672, 0.4374], ["Si", 0.6896, 0.2282, 0.5554], ["O", 0.2571, 0.4161, 0.6214], ["O", 0.0904, 0.6488, 0.9832], ["O", 0.7386, 0.2829, 0.8216], ["Si", 0.748, 0.8327, 0.6394], ["O", 0.6618, 0.3376, 0.6675], ["O", 0.9608, 0.7384, 0.4757], ["Ta", 0.5243, 0.5283, 0.7146], ["O", 0.564, 0.5978, 0.662], ["O", 0.0507, 0.791, 0.6947], ["O", 0.2357, 0.2649, 0.9425], ["Si", 0.4869, 0.8757, 0.6241], ["Si", 0.8695, 0.9006, 0.9311], ["O", 0.7524, 0.1504, 0.4531], ["O", 0.4261, 0.1799, 0.6551], ["Ta", 0.4788, 0.6797, 0.8169], ["Ta", 0.1999, 0.4756, 0.5722], ["O", 0.4919, 0.4728, 0.4697], ["O", 0.108, 0.6298, 0.5311], ["O", 0.6058, 0.2107, 0.5959], ["O", 0.9465, 0.8175, 0.9629], ["O", 0.3945, 0.5296, 0.8211], ["O", 0.2065, 0.2586, 0.677], ["O", 0.8278, 0.2596, 0.5727], ["O", 0.7308, 0.551, 0.947], ["O", 0.237, 0.8872, 0.5802], ["O", 0.8731, 0.3632, 0.4369], ["O", 0.2757, 0.2069, 0.8431], ["Ta", 0.2485, 0.4278, 0.6832], ["Ta", 0.8791, 0.3954, 0.6038], ["O", 0.0572, 0.5844, 0.9048], ["O", 0.8255, 0.0192, 0.9555], ["O", 0.4259, 0.4064, 0.6795], ["O", 0.9657, 0.5485, 0.8181], ["O", 0.0372, 0.1827, 0.9752], ["O", 0.4683, 0.9516, 0.7324], ["Ta", 0.4999, 0.4444, 0.5276], ["Si", 0.2914, 0.2332, 0.5222], ["O", 0.2536, 0.5355, 0.9495], ["O", 0.3431, 0.018, 0.7978], ["O", 0.1982, 0.7014, 0.4605]]}, "definitions": "The barrier for holes is the channel's valence edge less the insulator's, and that for electrons is the insulator's conduction edge less the channel's. By our own rule, the glass's valence edge passes over one filled level for every 20 anions, which in oxides usually puts it 0.2 to 0.7 eV under the highest, and with nitrogen can put it further. Its conduction edge passes over up to as many empty levels that are spread over fewer than ten atoms.", "run_times": ["r²SCAN and HSE06 on the channel's crystal in our DFT code (8 atoms): 120 s on 16 vCPUs (Intel Xeon).", "melt, quench and vibrations of the glass with PET-MAD, 6 runs (104 atoms): 1,718 to 2,191 s each on 4 vCPUs (AMD EPYC).", "r²SCAN relaxation of the glass in our DFT code, 6 runs (104 atoms): 182 to 539 s each on 16 vCPUs (AMD EPYC, Intel Xeon).", "levels of the glass in our DFT code, once with HSE06 and twice with dielectric-dependent PBE0, 6 runs (104 atoms): 229 to 577 s each on 16 vCPUs (AMD EPYC, Intel Xeon).", "melt and quench of the insulator on the channel with PET-MAD, 10 runs (221 atoms): 585 to 1,958 s each on 16 vCPUs (AMD EPYC, Intel Xeon).", "r²SCAN relaxation of the stack in our DFT code, 10 runs (221 atoms): 124 to 564 s each on 16 vCPUs (AMD EPYC, Intel Xeon)."]}